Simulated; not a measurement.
{"formula": "Al0.75Ga0.25N", "space_group": "P6_3mc", "property": "random alloy", "of": {"alloy": "Al1-xGaxN", "x": 0.25}, "method": {"name": "r²SCAN on a special quasirandom cell of 120 atoms, at 0 K and without the entropy of mixing; the gap is HSE06's without spin–orbit coupling, self-consistent on one k-point, plus what a dense mesh adds in the end members, and with degenerate band edges averaged", "program": "The DFT code, and icet 4.0 for the arrangement", "known_error": "In our tests on 14 alloys of tetrahedral semiconductors, the gap (with spin–orbit coupling, where that was calculated) was on average 0.2 eV narrower than the measured one (mostly at low temperature); two nitrides' bowing was on average 0.4 eV too small; and six alloys' interaction parameters lay on average 0.03 eV from those fitted to phase diagrams, usually above."}, "notes": ["The distances are means over each shared site's 4 nearest atoms.", "The formation energy is relative to fcc Al, α-Ga and N₂ molecules."], "caution": "Some of these results are doubtful; see the notes after them.", "structure": {"cell": {"a": 3.124, "c": 5.037}, "sites": [[{"Al": 0.75, "Ga": 0.25}, "2b", "1/3", "2/3", 0], ["N", "2b", "1/3", "2/3", 0.3798]], "relaxed_in": "r²SCAN", "starting_structure": "one between the relaxed AlN and GaN, both begun in the structure of AlN, which is a measured one from the Crystallography Open Database"}, "values": {"band_gap_eV": 4.89, "band_gap_with_spin_orbit_eV": 4.89, "gap_type": "direct", "valence_top_at": "Γ", "conduction_bottom_at": "Γ", "bowing_at_this_x_eV": 0.58, "end_members_gaps_in_this_structure_eV": {"AlN": 5.6, "GaN": 3.2}, "mixing_energy_meV_per_atom": 3.3, "interaction_parameter_eV_per_shared_site": 0.035, "formation_energy_eV_per_atom": -1.383, "density_g_per_cm3": 4.03, "volume_Å3_per_atom": 10.65, "volume_above_vegards_law_percent": 0.1, "mean_nearest_neighbour_distances_Å": {"Al–N": 1.89, "Ga–N": 1.94}}, "measured": ["Measured on Al0.75Ga0.25N (alloy, wurtzite, P63mc): band gap 5.25 eV (film, 300 K, deep-UV photoluminescence)."], "ground_state": {"method": "r²SCAN", "program": "dft", "energy_above_hull_meV_per_atom": 3}, "notes_on_the_results": {"notes": ["The structure is the supercell's average, in AlN's symmetry, and the atoms lie up to 0.07 Å from its sites. A learned potential took the relaxation's first steps, and DFT finished it.", "Another structure of this formula, one from Alexandria in space group Pmn2_1, lies 1 meV per atom below the crystal, which counts as a tie, and has nearly the same volume."]}, "run_times": {"this_property": ["r²SCAN single point, 6 runs (4 atoms): from 3 s (240 k-points) to 11 s (320 k-points, spin-polarised) on 4 vCPUs, summing to 37 s.", "r²SCAN relaxation, 2 runs (4 atoms): 9 s (245 k-points, 3 steps) and 13 s (320 k-points, 4 steps) on 4 vCPUs (Intel Xeon).", "r²SCAN relaxation (120 atoms, 2×2×2 k-mesh, 4 steps): 4.3 min on 16 vCPUs (Intel Xeon).", "r²SCAN single point with band energies, 6 runs (4 atoms): from 1 s (30 k-points, bands at 1 k-point) to 8 s (320 k-points, bands at 129 k-points) on 4 vCPUs, summing to 21 s.", "r²SCAN single point with band energies (120 atoms, 1 k-point, bands at 1 k-point): 18 s on 16 vCPUs (AMD EPYC).", "The learned potential PET-MAD, relaxations of the shaken end members, with the choice of their supercell (120 atoms): 29 s on 4 vCPUs (Intel Xeon).", "HSE06 single point with band energies, 4 runs (4 atoms, bands at 1 k-point): from 4 s (30 k-points) to 8 s (245 k-points) on 16 vCPUs (AMD EPYC), summing to 26 s.", "icet and the learned potential PET-MAD, search for a special quasirandom structure, and its relaxation to start DFT from (120 atoms): 21 s on 4 vCPUs (AMD EPYC).", "r²SCAN+SOC single point with band energies, 2 runs (4 atoms, 30 k-points, bands at 1 k-point): 3 to 9 s each on 4 vCPUs.", "HSE06 single point with unfolded bands (120 atoms, 1 k-point, bands at 1 k-point): 2.8 min on 16 vCPUs (AMD EPYC).", "Together these used 2.2 vCPU-hours.", "Its runs, timed or not, include those on its pure end members."]}}